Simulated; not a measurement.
{"formula": "Li3NiCoMnO6", "space_group": "C2", "property": "relaxed structure and ground state", "method": {"name": "r²SCAN+D3", "program": "dft", "in_general": "The crystal is relaxed with density functional theory in a plane-wave PAW code, using r²SCAN+D3, with spin. That is r²SCAN, a meta-GGA functional, with the D3(BJ) correction for dispersion forces. DFT starts from a learned potential's guess (PET-MAD or PET-OMat) where that lies near the starting structure, and from the starting structure too where the guess goes far. A few collinear magnetic orders are tried wherever a moment survives, and the relaxation keeps the starting symmetry unless such an order lowers it. All this is at 0 K, for perfectly ordered crystals, without zero-point energy, spin–orbit coupling or a Hubbard U. D3 adds an attraction between pairs of atoms, whose strength goes by their elements and their numbers of neighbours. It is used with Becke–Johnson damping and without its three-body term. D4 has one, but its pair terms differ too, since they depend on charges and have other fitted numbers. In the binding between layers, chains or molecules, that difference outweighed the triples in about half of 38 crystals that we compared. For some elements the pairs' strength can change abruptly with the number of neighbours, which put steps of up to 75 meV per atom in the energies of their measured crystals as we scaled the cells. Such steps turned up with Cr, Mn, Fe, Co, Ni, Ge, Mo, Tc, Ru, Pd, In, Sn, W, Re, Tl and Pb, though seldom with some of them.", "caveats": ["The real crystal has Ni, Co and Mn mixed on one site. This is an ordered model of it."]}, "notes": ["The dispersion term of r²SCAN+D3 can change abruptly with an atom's number of neighbours. As we scaled measured crystals' cells, this put steps of up to 75 meV per atom in the energies of some with Mn, and of up to 15 meV per atom in the energies of some with Co, and of up to 15 meV per atom in the energies of some with Ni. We didn't check this crystal or its elements' references for such a step. One could make its cell and energy wrong."], "caution": "Some of these results are doubtful; see the notes after them.", "values": {"volume_Å3_per_atom": 8.2, "density_g_per_cm3": 4.89, "formation_energy_eV_per_atom": -1.935, "band_gap_eV": 1.69, "least_direct_gap_eV": 1.77, "magnetic_order": "antiferromagnetic", "net_spin_moment_μB_per_formula_unit": 0.0, "largest_atomic_spin_moment_μB": 2.53}, "structure": {"cell": {"a": 4.933, "b": 8.512, "c": 4.968, "beta": 109.44}, "sites": [["Li", "2a", 0, 0, 0], ["Li", "2a", 0, 0.3307, 0], ["Li", "2a", 0, 0.6702, 0], ["Ni", "2b", 0, 0.1665, 0.5], ["Co", "2b", 0, 0.8328, 0.5], ["Mn", "2b", 0, 0.499, 0.5], ["O", "4c", 0.2239, 0.6647, 0.7275], ["O", "4c", 0.2473, 0.4908, 0.2763], ["O", "4c", 0.2508, 0.3428, 0.7261]], "relaxed_in": "r²SCAN+D3", "starting_structure": "a calculated one from the Materials Project", "before_relaxation": {"space_group": "C2", "cell": {"a": 5.041, "b": 8.854, "c": 5.12, "beta": 108.85}, "sites": [["Li", "2a", 0, 0, 0], ["Li", "2a", 0, 0.3322, 0], ["Li", "2a", 0, 0.6652, 0], ["Ni", "2b", 0, 0.1656, 0.5], ["Co", "2b", 0, 0.8304, 0.5], ["Mn", "2b", 0, 0.4996, 0.5], ["O", "4c", 0.2273, 0.658, 0.7309], ["O", "4c", 0.2406, 0.496, 0.2742], ["O", "4c", 0.2451, 0.3435, 0.7255]]}}, "notes_on_the_results": {"notes": ["Relaxed Li₃NiCoMnO₆: space group C2, 12 atoms in the primitive cell, 8.20 Å³ per atom, 4.89 g/cm³", "Neighbours: Li1, Li2 and Li3 have 6 O at 2.01 to 2.14 Å [LiO₆ octahedron, angles 83 to 97°]. Ni has 6 O (4 at 2.03 and 2 at 2.04 Å) [NiO₆ octahedron, angles 84 to 95°]. Co has 6 O (4 at 1.92 and 2 at 1.93 Å) [CoO₆ octahedron, angles 84 to 93°]. Mn has 6 O at 1.91 Å [MnO₆ octahedron, angles 84 to 93°]. O1, O2 and O3 have 1 Mn at 1.91 Å, 1 Co at 1.92 to 1.93 Å, 3 Li at 2.01 to 2.14 Å and 1 Ni at 2.03 to 2.04 Å. The shortest Li–Li distance is 2.81 Å, Ni–Mn 2.83 Å, Ni–Co 2.84 Å, Co–Mn 2.84 Å, Li–Co 2.84 Å, Li–Ni 2.85 Å and Li–Mn 2.86 Å.", "Formation energy: −1.935 eV per atom, from bcc Li (space group Im-3m), ferromagnetic fcc Ni (space group Fm-3m), ferromagnetic fcc Co (space group Fm-3m; r²SCAN+D3 puts this form 24 meV per atom lower than hcp Co), antiferromagnetic δ-Mn (space group Im-3m, not its usual form) and O₂ molecules.", "Magnetism: antiferromagnetic, with no net moment. Spins are parallel out to 2.83 Å, and opposed in all of the Mn–Ni pairs at 2.85 Å. The spins form alternating (100) layers, 2.3 Å apart. The moments within atomic spheres, whose radii are about 0.4 of each atom's shortest bond and so grow with it, are Ni ±1.60, Mn ±2.53, O1 ±0.05, O2 ±0.05, O3 ±0.07 μB.", "This is the lowest state found from 18 collinear starts. On the structure relaxed from parallel spins, rougher runs with fewer k-points give the states these energies in meV per Ni or Mn atom, by the share of pairs that are opposed: 2/3 of Mn–Ni at 2.84 Å, half at 4.97 Å and all of Ni–Ni at 4.97 Å, −5.5; 2/3 of Mn–Ni at 2.84 Å, half at 4.97 Å and none of Ni–Ni at 4.97 Å, −5.5; this order (2/3 of Mn–Ni at 2.84 Å, all at 4.97 Å and none of Ni–Ni at 4.97 Å), −5.4; all of Mn–Ni at 2.84 Å, none at 4.97 Å and all of Ni–Ni at 4.97 Å, −4.3; Mn opposed to Ni (all of Mn–Ni at 2.84 Å, all at 4.97 Å and none of Ni–Ni at 4.97 Å), −3.8; parallel, 0. With each relaxed and with the full k-points, this state lies 6.7 meV per Ni or Mn atom below parallel spins. The order that is lowest in the list has no final run to set against this one, so the pattern of the opposed spins is in doubt. The list leaves out further states, from −5.2 up.", "Band gap (r²SCAN+D3): 1.69 eV, indirect. The least direct gap is 1.77 eV. That is in the zone of the magnetic cell, which is twice as large as the crystal's primitive cell and folds its bands."], "on_the_method": {"caveats": ["The order that is lowest in the list has no final run to set against this one, so the pattern of the opposed spins is in doubt."]}}, "run_times": {"this_calculation": ["r²SCAN+D3 single point, 26 runs: from 5 s (12 atoms, 63 k-points, light settings) to 39 s (12 atoms, 100 k-points, spin-polarised) on 4 vCPUs, summing to 8.2 min.", "r²SCAN+D3 single point, 31 runs (spin-polarised): from 6 s (24 atoms, 32 k-points, light settings) to 48 s (24 atoms, 72 k-points, light settings) on 16 vCPUs, summing to 8.4 min.", "r²SCAN+D3 relaxation, 5 runs (spin-polarised): from 7 s (12 atoms, 100 k-points, 5 steps) to 23 s (24 atoms, 108 k-points, 7 steps) on 16 vCPUs (AMD EPYC), summing to 66 s.", "r²SCAN+D3 single point with band energies, 3 runs (24 atoms, 224 k-points, spin-polarised): from 18 s (bands at 10 k-points) to 45 s (bands at 55 k-points) on 16 vCPUs (AMD EPYC), summing to 94 s.", "s-dftd3, D3 dispersion energies at several volumes (12 atoms): 1 s on 4 vCPUs (AMD EPYC).", "Together these used 3.5 vCPU-hours."]}}